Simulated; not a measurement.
{"material": "amorphous Si₀.₈Hf₀.₂O₂ on Si", "family": "amorphous insulators on silicon, germanium and other cubic channels", "design": {"channel": "Si", "host": "Si", "guest": "Hf", "share": 0.2, "nitrogen": 0}, "what": "one periodic stack of amorphous Si₀.₈Hf₀.₂O₂ and Si(001), with two interfaces", "formula": "Hf8O96Si120", "method": "A stack is periodic, with two abrupt interfaces on Si(001), and has no native oxide, interlayer, hydrogen or fixed charge. The insulator has just enough extra anions to take the electrons of the faces' cut bonds. The insulator was melted and quenched between the faces by the learned potential PET-MAD, with every mass set to 25 u, under restraints that keep the channel whole, its back bonds free of anions, the anions apart and the film unpolarised. Then r²SCAN relaxed it for up to about eight steps at one k-point, with the channel's inner planes held, and lined up the two sides by the potentials at their atoms. The insulator's edges are medians over 6 cells of the glass alone, which PET-MAD quenched and r²SCAN relaxed. They are from PBE0 with 1/ε∞ of exact exchange, in one snapshot of PET-MAD's zero-point and 300 K vibrations. The channel's edges are HSE06's at r²SCAN's lattice, with the valence edge raised as spin–orbit coupling raises r²SCAN's. The code is our DFT code, but for the channel's lattice and spin–orbit shift and the glass's ε∞, which are VASP's.", "check_against_measurements": {"summary": "This method failed its check, against internal photoemission from one group on 12 channels and photoemission from seven groups on silicon. Between channels, a change in the insulator's conduction edge over the channel's valence edge was 0.68 eV off (root mean square), where 0.5 was allowed and predicting no change gives 0.70. A change of insulator was 0.69 eV off for electrons, against 0.64, and 0.87 for holes, against 0.92. Without silica, both were about twice as far off as predicting no change. Against internal photoemission, the conduction edges of insulators other than silica lay 0.5 eV too low on silicon, on average, and 0.5 eV too high on germanium. Barriers for holes were 0.7 eV too high on average, and Al₂O₃'s and HfO₂'s on silicon 0.9 to 2.3 eV too high. Nine of the alloy channels weren't compared, SiGe among them. The channel's gap, which the barrier for electrons subtracts, is unchecked, as are the density, the permittivity and the bonds.", "properties": {}}, "caveats": ["The potential feels no long-range field, and it sets where the ions near the interface end up, and so the interface's dipole. Melting eight pairs again in r²SCAN moved their mean barriers by up to 0.7 eV, and the standard errors leave that out.", "A stack has a gap if r²SCAN gives it over 0.3 eV at its one k-point. The others are averaged in, and the mean is unsound if they are the majority.", "By our own rule, a cell is partly crystallised if its cations' strongest Bragg peak is over half a perfect crystal's. Glassy ones have 0.15 to 0.4 of it, and some lie between.", "The hybrid's gaps of these glasses can miss those of real films by about 2 eV either way. Silica's is 9.9 eV against a measured 8.9 (Afanas'ev and Stesmans, 2000)."], "against_photoemission": "This very pair wasn't compared. In the check's Si₀.₆Hf₀.₄O₂ on Si, the insulator's conduction edge over the channel's valence edge is 0.28 eV above one group's measured value, and the barrier for holes is 1.22 eV above one group's measured value. In the check's SiO₂ on Si, the insulator's conduction edge over the channel's valence edge is 0.11 eV below the median of 3 series of measurements (whose values span 0.2 eV), and the barrier for holes is 1.13 eV above the median of 5 series of measurements (whose values span 0.5 eV). This design may miss by another amount.", "this_stack": {"electron_barrier_ev": 2.326, "hole_barrier_ev": 5.512, "r2scan_gap_at_one_k_point_ev": 0.722}, "mean_of_all_stacks": {"electron_barrier_ev": 2.682, "hole_barrier_ev": 5.157, "percent_with_a_gap": 100.0}, "partly_crystallised": false, "strongest_bragg_peak_of_the_cations": 0.2, "mean_atom_of_the_channel_faces": {"bonds_to_insulator_anions": 2.0, "bonds_to_insulator_cations": 0.0, "bonds_along_the_face": 0.0, "share_with_under_four_bonds": 0.062}, "largest_force_left_ev_angstrom": 0.117, "quench_ps": 13.8, "structure_from_learned_potential": {"lattice_angstrom": [[10.88, 0.0, 0.0], [0.0, 10.88, 0.0], [0.0, 0.0, 31.026]], "sites_fractional": [["Si", 0.9676, 0.9864, 0.4364], ["Si", 0.2731, 0.2696, 0.4356], ["Si", 0.0245, 0.5368, 0.4453], ["Si", 0.2422, 0.7361, 0.4349], ["Si", 0.4935, 0.0268, 0.4318], ["Si", 0.7184, 0.2128, 0.4447], ["Si", 0.477, 0.4791, 0.4394], ["Si", 0.7594, 0.7807, 0.4403], ["Si", 0.1163, 0.3784, 0.3999], ["Si", 0.3702, 0.1379, 0.3864], ["Si", 0.1257, 0.8832, 0.3966], ["Si", 0.3767, 0.6204, 0.3928], ["Si", 0.6294, 0.3739, 0.4], ["Si", 0.8627, 0.1261, 0.3943], ["Si", 0.6144, 0.8772, 0.3952], ["Si", 0.8699, 0.6285, 0.4002], ["Si", 0.9971, 0.2514, 0.3532], ["Si", 0.2467, 0.0006, 0.3496], ["Si", 0.9988, 0.7513, 0.3532], ["Si", 0.245, 0.4956, 0.3515], ["Si", 0.5088, 0.2587, 0.3495], ["Si", 0.7436, 0.9976, 0.3502], ["Si", 0.4994, 0.7481, 0.3505], ["Si", 0.7515, 0.5002, 0.3543], ["Si", 0.125, 0.125, 0.3068], ["Si", 0.375, 0.375, 0.3068], ["Si", 0.125, 0.625, 0.3068], ["Si", 0.375, 0.875, 0.3068], ["Si", 0.625, 0.125, 0.3068], ["Si", 0.875, 0.375, 0.3068], ["Si", 0.625, 0.625, 0.3068], ["Si", 0.875, 0.875, 0.3068], ["Si", 0.0, 0.0, 0.263], ["Si", 0.25, 0.25, 0.263], ["Si", 0.0, 0.5, 0.263], ["Si", 0.25, 0.75, 0.263], ["Si", 0.5, 0.0, 0.263], ["Si", 0.75, 0.25, 0.263], ["Si", 0.5, 0.5, 0.263], ["Si", 0.75, 0.75, 0.263], ["Si", 0.125, 0.375, 0.2192], ["Si", 0.375, 0.125, 0.2192], ["Si", 0.125, 0.875, 0.2192], ["Si", 0.375, 0.625, 0.2192], ["Si", 0.625, 0.375, 0.2192], ["Si", 0.875, 0.125, 0.2192], ["Si", 0.625, 0.875, 0.2192], ["Si", 0.875, 0.625, 0.2192], ["Si", 0.0, 0.25, 0.1753], ["Si", 0.25, 0.0, 0.1753], ["Si", 0.0, 0.75, 0.1753], ["Si", 0.25, 0.5, 0.1753], ["Si", 0.5, 0.25, 0.1753], ["Si", 0.75, 0.0, 0.1753], ["Si", 0.5, 0.75, 0.1753], ["Si", 0.75, 0.5, 0.1753], ["Si", 0.125, 0.125, 0.1315], ["Si", 0.375, 0.375, 0.1315], ["Si", 0.125, 0.625, 0.1315], ["Si", 0.375, 0.875, 0.1315], ["Si", 0.625, 0.125, 0.1315], ["Si", 0.875, 0.375, 0.1315], ["Si", 0.625, 0.625, 0.1315], ["Si", 0.875, 0.875, 0.1315], ["Si", 0.9984, 0.9979, 0.086], ["Si", 0.2506, 0.2513, 0.0878], ["Si", 0.0066, 0.494, 0.0868], ["Si", 0.2523, 0.7504, 0.0884], ["Si", 0.5039, 0.998, 0.0872], ["Si", 0.7516, 0.2493, 0.0865], ["Si", 0.5014, 0.4999, 0.0885], ["Si", 0.755, 0.7456, 0.0891], ["Si", 0.1383, 0.3773, 0.04], ["Si", 0.3752, 0.1248, 0.0454], ["Si", 0.1204, 0.8602, 0.0436], ["Si", 0.3874, 0.6335, 0.0458], ["Si", 0.6233, 0.3744, 0.0436], ["Si", 0.8745, 0.1276, 0.0407], ["Si", 0.6366, 0.8738, 0.0452], ["Si", 0.8971, 0.6359, 0.0459], ["Si", 0.0259, 0.2322, 0.9988], ["Si", 0.2263, 0.0164, 0.0066], ["Si", 0.0547, 0.7104, 0.9862], ["Si", 0.2705, 0.5148, 1.0], ["Si", 0.5136, 0.2304, 0.0009], ["Si", 0.7824, 0.9648, 0.0005], ["Si", 0.5293, 0.7393, 0.0009], ["Si", 0.7297, 0.5412, 0.0162], ["O", 0.1102, 0.1546, 0.7163], ["O", 0.5407, 0.0956, 0.8833], ["O", 0.9732, 0.8802, 0.5617], ["Si", 0.7898, 0.9938, 0.7969], ["Si", 0.4461, 0.1813, 0.6802], ["O", 0.294, 0.8235, 0.8974], ["O", 0.1141, 0.9654, 0.7596], ["O", 0.8939, 0.7832, 0.6338], ["O", 0.6723, 0.5898, 0.8526], ["O", 0.8278, 0.5072, 0.9048], ["O", 0.3756, 0.1194, 0.5453], ["Si", 0.4944, 0.5084, 0.5352], ["O", 0.9345, 0.6359, 0.5673], ["O", 0.3707, 0.3762, 0.4506], ["Si", 0.6532, 0.8391, 0.5295], ["Si", 0.334, 0.9364, 0.6372], ["Si", 0.4012, 0.5515, 0.8582], ["O", 0.6988, 0.7592, 0.4873], ["Si", 0.8977, 0.1638, 0.6122], ["O", 0.3174, 0.8909, 0.5895], ["O", 0.0898, 0.8058, 0.9453], ["O", 0.57, 0.6644, 0.6377], ["O", 0.1202, 0.733, 0.8195], ["O", 0.808, 0.2572, 0.6359], ["Si", 0.5818, 0.5246, 0.6202], ["O", 0.6773, 0.4484, 0.6504], ["Si", 0.1192, 0.3322, 0.5997], ["O", 0.945, 0.2768, 0.8634], ["O", 0.4645, 0.0101, 0.8052], ["O", 0.9937, 0.5962, 0.6728], ["Si", 0.1238, 0.5989, 0.842], ["O", 0.0503, 0.3655, 0.6456], ["O", 0.3117, 0.7763, 0.4776], ["O", 0.2579, 0.288, 0.6026], ["Si", 0.8866, 0.7709, 0.5811], ["Si", 0.9916, 0.486, 0.7717], ["O", 0.5169, 0.86, 0.8722], ["Si", 0.4357, 0.7837, 0.9061], ["O", 0.3957, 0.0815, 0.6435], ["O", 0.0896, 0.4845, 0.8106], ["O", 0.2597, 0.5758, 0.8564], ["Hf", 0.4378, 0.2445, 0.5816], ["O", 0.7294, 0.9597, 0.9496], ["O", 0.6671, 0.7317, 0.7858], ["Si", 0.915, 0.6261, 0.9091], ["O", 0.9123, 0.8964, 0.9863], ["O", 0.6118, 0.5174, 0.5694], ["Si", 0.6935, 0.7923, 0.739], ["O", 0.2251, 0.5011, 0.6718], ["O", 0.4134, 0.4125, 0.8785], ["O", 0.5991, 0.1232, 0.4472], ["O", 0.2869, 0.1467, 0.7788], ["O", 0.8607, 0.0879, 0.904], ["O", 0.0883, 0.9796, 0.8983], ["O", 0.4836, 0.2691, 0.9495], ["Si", 0.9173, 0.7221, 0.6798], ["O", 0.6367, 0.6332, 0.9909], ["O", 0.1976, 0.9847, 0.5215], ["O", 0.9429, 0.6367, 0.9607], ["Hf", 0.0579, 0.9982, 0.6888], ["Si", 0.7116, 0.1245, 0.5368], ["O", 0.0404, 0.5942, 0.8843], ["Si", 0.9368, 0.2415, 0.8132], ["O", 0.1334, 0.6374, 0.4444], ["Si", 0.3069, 0.0722, 0.5032], ["O", 0.0914, 0.4453, 0.568], ["O", 0.7429, 0.9339, 0.7507], ["O", 0.5125, 0.8176, 0.539], ["Si", 0.4864, 0.7129, 0.6778], ["O", 0.6894, 0.9796, 0.8338], ["Si", 0.4339, 0.1277, 0.7745], ["O", 0.9842, 0.0578, 0.4826], ["O", 0.4519, 0.6405, 0.8962], ["O", 0.0537, 0.4329, 0.7283], ["O", 0.4668, 0.5851, 0.813], ["O", 0.875, 0.8739, 0.4486], ["O", 0.366, 0.467, 0.962], ["O", 0.4048, 0.0006, 0.4733], ["Si", 0.3676, 0.4593, 0.6731], ["O", 0.2387, 0.1855, 0.478], ["O", 0.2717, 0.9705, 0.9592], ["O", 0.6026, 0.4585, 0.9226], ["Si", 0.5465, 0.9874, 0.848], ["Si", 0.464, 0.4063, 0.9278], ["Hf", 0.0142, 0.8047, 0.777], ["Si", 0.1488, 0.1136, 0.7645], ["O", 0.7455, 0.7953, 0.5683], ["O", 0.5701, 0.2277, 0.6548], ["O", 0.6121, 0.1866, 0.5673], ["O", 0.6977, 0.3556, 0.8469], ["O", 0.4448, 0.3696, 0.5387], ["O", 0.5235, 0.2396, 0.7873], ["O", 0.3777, 0.3152, 0.6914], ["Si", 0.0796, 0.475, 0.6792], ["O", 0.9964, 0.2656, 0.9481], ["O", 0.6838, 0.9859, 0.5209], ["O", 0.0017, 0.8206, 0.7082], ["O", 0.9454, 0.6266, 0.7682], ["O", 0.4484, 0.45, 0.628], ["O", 0.9085, 0.9151, 0.8104], ["Si", 0.6969, 0.3072, 0.6664], ["O", 0.161, 0.6738, 0.5434], ["O", 0.7645, 0.2778, 0.9271], ["O", 0.3951, 0.8231, 0.6644], ["O", 0.0014, 0.5203, 0.4967], ["Hf", 0.6836, 0.3237, 0.7813], ["Hf", 0.9225, 0.9144, 0.921], ["Si", 0.0544, 0.5738, 0.5432], ["O", 0.4281, 0.5822, 0.6968], ["O", 0.8401, 0.1064, 0.5674], ["Hf", 0.033, 0.0336, 0.5408], ["O", 0.6533, 0.4961, 0.7717], ["O", 0.0297, 0.2072, 0.5865], ["O", 0.1236, 0.12, 0.9956], ["Hf", 0.6653, 0.1237, 0.9277], ["O", 0.8667, 0.7608, 0.8944], ["O", 0.8219, 0.1476, 0.7967], ["Si", 0.6998, 0.4671, 0.8817], ["Si", 0.1909, 0.9001, 0.9228], ["O", 0.0637, 0.1807, 0.8001], ["O", 0.4607, 0.1011, 0.7234], ["O", 0.756, 0.2128, 0.4962], ["Si", 0.8986, 0.2336, 0.9104], ["O", 0.1693, 0.6133, 0.983], ["O", 0.5319, 0.5322, 0.485], ["O", 0.792, 0.7214, 0.7084], ["O", 0.4783, 0.7992, 0.9562], ["O", 0.5657, 0.7842, 0.714], ["Hf", 0.3295, 0.7658, 0.541], ["O", 0.8962, 0.3683, 0.7864], ["O", 0.7185, 0.2934, 0.7171], ["Si", 0.615, 0.6029, 0.8049], ["O", 0.2002, 0.9559, 0.6589], ["O", 0.3939, 0.6013, 0.5529], ["O", 0.941, 0.059, 0.6452], ["O", 0.6133, 0.1235, 0.99]]}, "structure_after_r2scan": {"lattice_angstrom": [[10.88, 0.0, 0.0], [0.0, 10.88, 0.0], [0.0, 0.0, 31.026]], "sites_fractional": [["Si", 0.9669, 0.9846, 0.4348], ["Si", 0.2716, 0.2688, 0.434], ["Si", 0.0235, 0.5367, 0.4428], ["Si", 0.2406, 0.7354, 0.4329], ["Si", 0.4906, 0.0263, 0.4305], ["Si", 0.7156, 0.2107, 0.4434], ["Si", 0.4756, 0.4774, 0.4381], ["Si", 0.7597, 0.7795, 0.438], ["Si", 0.115, 0.3776, 0.3992], ["Si", 0.3688, 0.1376, 0.3853], ["Si", 0.1258, 0.8837, 0.396], ["Si", 0.3767, 0.6203, 0.3922], ["Si", 0.6296, 0.3741, 0.3999], ["Si", 0.8618, 0.1262, 0.3941], ["Si", 0.6125, 0.877, 0.395], ["Si", 0.869, 0.6277, 0.3987], ["Si", 0.9965, 0.2506, 0.3526], ["Si", 0.2461, 0.9998, 0.3488], ["Si", 0.9989, 0.7513, 0.3525], ["Si", 0.2451, 0.495, 0.3511], ["Si", 0.5089, 0.2583, 0.3492], ["Si", 0.7429, 0.9973, 0.35], ["Si", 0.4992, 0.7476, 0.3499], ["Si", 0.7509, 0.4992, 0.3532], ["Si", 0.125, 0.125, 0.3068], ["Si", 0.375, 0.375, 0.3068], ["Si", 0.125, 0.625, 0.3068], ["Si", 0.375, 0.875, 0.3068], ["Si", 0.625, 0.125, 0.3068], ["Si", 0.875, 0.375, 0.3068], ["Si", 0.625, 0.625, 0.3068], ["Si", 0.875, 0.875, 0.3068], ["Si", 0.0, 0.0, 0.263], ["Si", 0.25, 0.25, 0.263], ["Si", 0.0, 0.5, 0.263], ["Si", 0.25, 0.75, 0.263], ["Si", 0.5, 0.0, 0.263], ["Si", 0.75, 0.25, 0.263], ["Si", 0.5, 0.5, 0.263], ["Si", 0.75, 0.75, 0.263], ["Si", 0.125, 0.375, 0.2192], ["Si", 0.375, 0.125, 0.2192], ["Si", 0.125, 0.875, 0.2192], ["Si", 0.375, 0.625, 0.2192], ["Si", 0.625, 0.375, 0.2192], ["Si", 0.875, 0.125, 0.2192], ["Si", 0.625, 0.875, 0.2192], ["Si", 0.875, 0.625, 0.2192], ["Si", 0.0, 0.25, 0.1753], ["Si", 0.25, 0.0, 0.1753], ["Si", 0.0, 0.75, 0.1753], ["Si", 0.25, 0.5, 0.1753], ["Si", 0.5, 0.25, 0.1753], ["Si", 0.75, 0.0, 0.1753], ["Si", 0.5, 0.75, 0.1753], ["Si", 0.75, 0.5, 0.1753], ["Si", 0.125, 0.125, 0.1315], ["Si", 0.375, 0.375, 0.1315], ["Si", 0.125, 0.625, 0.1315], ["Si", 0.375, 0.875, 0.1315], ["Si", 0.625, 0.125, 0.1315], ["Si", 0.875, 0.375, 0.1315], ["Si", 0.625, 0.625, 0.1315], ["Si", 0.875, 0.875, 0.1315], ["Si", 0.9998, 0.996, 0.0855], ["Si", 0.2494, 0.2517, 0.0871], ["Si", 0.0051, 0.4943, 0.0868], ["Si", 0.2523, 0.7506, 0.0881], ["Si", 0.5009, 0.9998, 0.0874], ["Si", 0.7522, 0.2488, 0.0867], ["Si", 0.5014, 0.5004, 0.089], ["Si", 0.7544, 0.7454, 0.0882], ["Si", 0.1351, 0.3772, 0.0391], ["Si", 0.3718, 0.1234, 0.044], ["Si", 0.1219, 0.8588, 0.042], ["Si", 0.3861, 0.6311, 0.046], ["Si", 0.6224, 0.3741, 0.0441], ["Si", 0.8735, 0.1257, 0.0405], ["Si", 0.63, 0.8732, 0.0455], ["Si", 0.8981, 0.6347, 0.044], ["Si", 0.0244, 0.2298, 0.998], ["Si", 0.2238, 0.0156, 0.0046], ["Si", 0.0528, 0.7035, 0.987], ["Si", 0.2708, 0.5136, 0.9998], ["Si", 0.5143, 0.2295, 0.0019], ["Si", 0.7752, 0.9653, 0.0016], ["Si", 0.5257, 0.7368, 0.0008], ["Si", 0.7255, 0.5436, 0.0171], ["O", 0.123, 0.1432, 0.713], ["O", 0.5445, 0.0871, 0.8823], ["O", 0.9687, 0.8755, 0.5602], ["Si", 0.7892, 0.9788, 0.797], ["Si", 0.4384, 0.177, 0.6797], ["O", 0.2842, 0.8151, 0.8964], ["O", 0.1111, 0.9564, 0.7565], ["O", 0.8869, 0.7777, 0.632], ["O", 0.6653, 0.5822, 0.8514], ["O", 0.8322, 0.5025, 0.8995], ["O", 0.3707, 0.117, 0.5441], ["Si", 0.4893, 0.5037, 0.5342], ["O", 0.9306, 0.6318, 0.5653], ["O", 0.3696, 0.3744, 0.4493], ["Si", 0.6514, 0.8332, 0.5268], ["Si", 0.3266, 0.9309, 0.6357], ["Si", 0.3941, 0.5399, 0.8586], ["O", 0.7012, 0.7543, 0.4852], ["Si", 0.8911, 0.1623, 0.611], ["O", 0.3256, 0.8856, 0.5878], ["O", 0.0799, 0.8055, 0.9459], ["O", 0.5569, 0.6623, 0.6371], ["O", 0.1418, 0.7121, 0.8073], ["O", 0.7982, 0.2552, 0.6336], ["Si", 0.5713, 0.5224, 0.6199], ["O", 0.6669, 0.4455, 0.6499], ["Si", 0.1136, 0.3288, 0.5975], ["O", 0.9446, 0.2649, 0.8614], ["O", 0.4738, 0.0019, 0.8037], ["O", 0.9839, 0.5894, 0.6709], ["Si", 0.1245, 0.5887, 0.8364], ["O", 0.0423, 0.3616, 0.6429], ["O", 0.3094, 0.775, 0.4761], ["O", 0.2519, 0.2838, 0.6011], ["Si", 0.8818, 0.766, 0.5793], ["Si", 0.9816, 0.4748, 0.7701], ["O", 0.5073, 0.8515, 0.8712], ["Si", 0.4262, 0.7768, 0.906], ["O", 0.3858, 0.0755, 0.6439], ["O", 0.0833, 0.4707, 0.8075], ["O", 0.2499, 0.5463, 0.8564], ["Hf", 0.4338, 0.2398, 0.5806], ["O", 0.7231, 0.9595, 0.9501], ["O", 0.6555, 0.7217, 0.7841], ["Si", 0.9139, 0.6247, 0.9066], ["O", 0.9032, 0.8917, 0.9879], ["O", 0.6042, 0.514, 0.5694], ["Si", 0.6856, 0.7847, 0.7382], ["O", 0.2155, 0.495, 0.6715], ["O", 0.4188, 0.4033, 0.879], ["O", 0.5947, 0.1234, 0.4464], ["O", 0.2862, 0.1312, 0.7796], ["O", 0.8563, 0.0864, 0.9063], ["O", 0.0799, 0.9709, 0.8958], ["O", 0.4899, 0.2651, 0.9491], ["Si", 0.9092, 0.7159, 0.678], ["O", 0.6355, 0.634, 0.9897], ["O", 0.1941, 0.9822, 0.521], ["O", 0.9553, 0.6202, 0.9566], ["Hf", 0.0538, 0.9921, 0.6868], ["Si", 0.7074, 0.119, 0.5354], ["O", 0.0286, 0.6142, 0.8739], ["Si", 0.9326, 0.2298, 0.8114], ["O", 0.1324, 0.6373, 0.4435], ["Si", 0.3027, 0.0699, 0.5019], ["O", 0.0885, 0.4418, 0.5655], ["O", 0.737, 0.9247, 0.7507], ["O", 0.5106, 0.8082, 0.5348], ["Si", 0.4751, 0.7098, 0.6779], ["O", 0.6926, 0.9609, 0.835], ["Si", 0.4339, 0.1189, 0.7744], ["O", 0.9843, 0.0534, 0.4817], ["O", 0.4398, 0.6336, 0.8956], ["O", 0.0385, 0.4225, 0.7257], ["O", 0.4566, 0.5775, 0.8129], ["O", 0.8754, 0.8717, 0.4472], ["O", 0.3668, 0.4618, 0.9621], ["O", 0.4015, 0.9993, 0.472], ["Si", 0.3586, 0.4555, 0.6729], ["O", 0.2366, 0.1839, 0.4764], ["O", 0.2668, 0.9667, 0.9569], ["O", 0.6039, 0.46, 0.9225], ["Si", 0.5488, 0.9765, 0.8481], ["Si", 0.4671, 0.4033, 0.9286], ["Hf", 0.0164, 0.7914, 0.7737], ["Si", 0.1499, 0.1033, 0.7624], ["O", 0.7406, 0.79, 0.5666], ["O", 0.5601, 0.2243, 0.6526], ["O", 0.6069, 0.1798, 0.5659], ["O", 0.6936, 0.352, 0.8448], ["O", 0.4411, 0.3643, 0.5378], ["O", 0.5175, 0.235, 0.7866], ["O", 0.3708, 0.3113, 0.6909], ["Si", 0.0696, 0.4682, 0.6776], ["O", 0.9901, 0.2676, 0.9476], ["O", 0.6805, 0.9806, 0.5188], ["O", 0.9972, 0.8125, 0.706], ["O", 0.9372, 0.6167, 0.7671], ["O", 0.438, 0.4485, 0.6276], ["O", 0.9099, 0.8991, 0.8077], ["Si", 0.6877, 0.3035, 0.665], ["O", 0.1566, 0.6717, 0.5413], ["O", 0.7599, 0.2809, 0.9224], ["O", 0.38, 0.8189, 0.6656], ["O", 0.9979, 0.5183, 0.4943], ["Hf", 0.6773, 0.3181, 0.7805], ["Hf", 0.9154, 0.9103, 0.9235], ["Si", 0.0505, 0.5707, 0.5409], ["O", 0.4173, 0.5791, 0.6968], ["O", 0.835, 0.1015, 0.5666], ["Hf", 0.029, 0.0297, 0.54], ["O", 0.6412, 0.4882, 0.7701], ["O", 0.0229, 0.2043, 0.5846], ["O", 0.1214, 0.1181, 0.9909], ["Hf", 0.6622, 0.1249, 0.9284], ["O", 0.8532, 0.7588, 0.8977], ["O", 0.8194, 0.1326, 0.7962], ["Si", 0.6991, 0.461, 0.881], ["Si", 0.1824, 0.8948, 0.9218], ["O", 0.0588, 0.1738, 0.7951], ["O", 0.4578, 0.0971, 0.7227], ["O", 0.753, 0.2087, 0.4954], ["Si", 0.8958, 0.2319, 0.9095], ["O", 0.1767, 0.6162, 0.9808], ["O", 0.5287, 0.5283, 0.4843], ["O", 0.7844, 0.7158, 0.7069], ["O", 0.472, 0.7929, 0.9555], ["O", 0.5587, 0.7822, 0.7124], ["Hf", 0.327, 0.7608, 0.5388], ["O", 0.8875, 0.3562, 0.7848], ["O", 0.71, 0.2872, 0.7155], ["Si", 0.6047, 0.5939, 0.8044], ["O", 0.1853, 0.9481, 0.6514], ["O", 0.3869, 0.5954, 0.5515], ["O", 0.9352, 0.0604, 0.6451], ["O", 0.6176, 0.1258, 0.9912]]}, "definitions": "The barrier for holes is the channel's valence edge less the insulator's, and that for electrons is the insulator's conduction edge less the channel's. By our own rule, the glass's valence edge passes over one filled level for every 20 anions, which in oxides usually puts it 0.2 to 0.7 eV under the highest, and with nitrogen can put it further. Its conduction edge passes over up to as many empty levels that are spread over fewer than ten atoms.", "run_times": ["r²SCAN and HSE06 on the channel's crystal in our DFT code (8 atoms): 26 s on 16 vCPUs (Intel Xeon).", "melt, quench and vibrations of the glass with PET-MAD, 6 runs (105 atoms): 878 to 936 s each on 4 vCPUs (Intel Xeon).", "r²SCAN relaxation of the glass in our DFT code, 6 runs (105 atoms): 92 to 231 s each on 16 vCPUs (AMD EPYC, Intel Xeon).", "levels of the glass in our DFT code, once with HSE06 and twice with dielectric-dependent PBE0, 6 runs (105 atoms): 227 to 608 s each on 16 vCPUs (AMD EPYC, Intel Xeon).", "melt and quench of the insulator on the channel with PET-MAD, 10 runs (224 atoms): 897 to 1,647 s each on 16 vCPUs (AMD EPYC).", "r²SCAN relaxation of the stack in our DFT code, 10 runs (224 atoms): 97 to 243 s each on 16 vCPUs (AMD EPYC, Intel Xeon)."]}